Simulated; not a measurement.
{"formula": "Mg4V2O9", "space_group": "P-3c1", "property": "shifts of the vibrations at Γ with pressure", "method": {"name": "harmonic modes at Γ, from force constants by perturbation theory in r²SCAN, in cells with 2% less and more volume, with the shape and atoms relaxed", "program": "The DFT code, with our own scripts for the modes and their slopes", "known_error": "In our tests on 14 insulators without moments, half of 62 measured slopes, all under 10 cm⁻¹ per GPa, were met within 0.4, and nine in ten within 1.1."}, "notes": ["A Grüneisen parameter is −d ln ν/d ln V, and a slope is that times the frequency over the bulk modulus, both at zero pressure and 0 K.", "In our tests, two codes' Grüneisen parameters differed by up to 0.15 for lines above 170 cm⁻¹, and mostly by up to 0.4 for those from 90 to 150, and none under 90 was compared. For a line near 90 cm⁻¹ that pressure softens fast, they were −5.9 and −4.4.", "Polar modes are taken at their transverse frequencies.", "The remaining notes are on the crystal's structure and ground state.", "In our tests on thirteen oxides of pentavalent V, the gap in r²SCAN was from 13% narrower than the measured one to 30% wider, and more often wider."], "values": {"highest_mode_slope_cm-1_per_GPa": 4.0, "highest_mode_gruneisen_parameter": 0.83, "least_gruneisen_parameter_of_modes_from_50_cm-1": 0.71, "modes": [{"frequency_cm-1": 82, "symmetry": "Eu", "allowed_in": "infrared", "gruneisen_parameter": 3.2, "slope_cm-1_per_GPa": 1.6, "kinetic_energy_and_motion": "V 48%, O 26%, Mg 26%"}, {"frequency_cm-1": 106, "symmetry": "Eg", "allowed_in": "Raman", "gruneisen_parameter": 2.9, "slope_cm-1_per_GPa": 1.8, "kinetic_energy_and_motion": "O 46%, V 30%, Mg 24%"}, {"frequency_cm-1": 153, "symmetry": "Eg", "allowed_in": "Raman", "gruneisen_parameter": 2.6, "slope_cm-1_per_GPa": 2.4, "kinetic_energy_and_motion": "V 70%, O 22%"}, {"frequency_cm-1": 183, "symmetry": "A2g", "allowed_in": "neither Raman nor infrared", "gruneisen_parameter": 1.12, "slope_cm-1_per_GPa": 1.2, "kinetic_energy_and_motion": "V 48%, O 41%"}, {"frequency_cm-1": 205, "symmetry": "Eu", "allowed_in": "infrared", "gruneisen_parameter": 2.75, "slope_cm-1_per_GPa": 3.3, "kinetic_energy_and_motion": "O 62%, Mg 28%"}, {"frequency_cm-1": 221, "symmetry": "A1g", "allowed_in": "Raman", "gruneisen_parameter": 1.87, "slope_cm-1_per_GPa": 2.5, "kinetic_energy_and_motion": "Mg 90%"}, {"frequency_cm-1": 229, "symmetry": "A2u", "allowed_in": "infrared", "gruneisen_parameter": 0.9, "slope_cm-1_per_GPa": 1.2, "kinetic_energy_and_motion": "Mg 57%, V 23%, O 20%"}, {"frequency_cm-1": 233, "symmetry": "A1u", "allowed_in": "neither Raman nor infrared", "gruneisen_parameter": 0.73, "slope_cm-1_per_GPa": 1.0, "kinetic_energy_and_motion": "Mg 53%, O 42%"}, {"frequency_cm-1": 235, "symmetry": "A2g", "allowed_in": "neither Raman nor infrared", "gruneisen_parameter": 1.85, "slope_cm-1_per_GPa": 2.6, "kinetic_energy_and_motion": "Mg 81%"}, {"frequency_cm-1": 235, "symmetry": "Eg", "allowed_in": "Raman", "gruneisen_parameter": 1.54, "slope_cm-1_per_GPa": 2.1, "kinetic_energy_and_motion": "O 83%, Mg 16%"}, {"frequency_cm-1": 250, "symmetry": "Eu", "allowed_in": "infrared", "gruneisen_parameter": 2.02, "slope_cm-1_per_GPa": 3.0, "kinetic_energy_and_motion": "Mg 53%, O 39%"}, {"frequency_cm-1": 255, "symmetry": "A2g", "allowed_in": "neither Raman nor infrared", "gruneisen_parameter": 1.15, "slope_cm-1_per_GPa": 1.7, "kinetic_energy_and_motion": "Mg 80%, O 19%"}, {"frequency_cm-1": 272, "symmetry": "Eg", "allowed_in": "Raman", "gruneisen_parameter": 1.35, "slope_cm-1_per_GPa": 2.2, "kinetic_energy_and_motion": "O 79%, Mg 21%"}, {"frequency_cm-1": 277, "symmetry": "A2u", "allowed_in": "infrared", "gruneisen_parameter": 2.64, "slope_cm-1_per_GPa": 4.3, "kinetic_energy_and_motion": "Mg 50%, O 37%"}, {"frequency_cm-1": 282, "symmetry": "A1u", "allowed_in": "neither Raman nor infrared", "gruneisen_parameter": 1.58, "slope_cm-1_per_GPa": 2.6, "kinetic_energy_and_motion": "Mg 57%, V 37%"}, {"frequency_cm-1": 294, "symmetry": "Eu", "allowed_in": "infrared", "gruneisen_parameter": 1.72, "slope_cm-1_per_GPa": 3.0, "kinetic_energy_and_motion": "O 55%, Mg 44%"}, {"frequency_cm-1": 304, "symmetry": "A1g", "allowed_in": "Raman", "gruneisen_parameter": 1.16, "slope_cm-1_per_GPa": 2.1, "kinetic_energy_and_motion": "Mg 70%, V 24%"}, {"frequency_cm-1": 311, "symmetry": "Eu", "allowed_in": "infrared", "gruneisen_parameter": 1.51, "slope_cm-1_per_GPa": 2.8, "kinetic_energy_and_motion": "O 54%, Mg 40%"}, {"frequency_cm-1": 314, "symmetry": "Eg", "allowed_in": "Raman", "gruneisen_parameter": 1.99, "slope_cm-1_per_GPa": 3.7, "kinetic_energy_and_motion": "O 55%, Mg 43%"}, {"frequency_cm-1": 326, "symmetry": "Eg", "allowed_in": "Raman", "gruneisen_parameter": 1.56, "slope_cm-1_per_GPa": 3.0, "kinetic_energy_and_motion": "O 52%, Mg 45%"}, {"frequency_cm-1": 346, "symmetry": "A1g", "allowed_in": "Raman", "gruneisen_parameter": 1.89, "slope_cm-1_per_GPa": 3.9, "kinetic_energy_and_motion": "O 64%, Mg 19%, V 17%"}, {"frequency_cm-1": 356, "symmetry": "Eg", "allowed_in": "Raman", "gruneisen_parameter": 1.08, "slope_cm-1_per_GPa": 2.3, "kinetic_energy_and_motion": "Mg 48%, O 37%"}, {"frequency_cm-1": 364, "symmetry": "Eu", "allowed_in": "infrared", "gruneisen_parameter": 1.12, "slope_cm-1_per_GPa": 2.4, "kinetic_energy_and_motion": "Mg 62%, O 32%"}, {"frequency_cm-1": 370, "symmetry": "A2u", "allowed_in": "infrared", "gruneisen_parameter": 0.71, "slope_cm-1_per_GPa": 1.6, "kinetic_energy_and_motion": "O 58%, Mg 27%"}, {"frequency_cm-1": 372, "symmetry": "Eu", "allowed_in": "infrared", "gruneisen_parameter": 1.82, "slope_cm-1_per_GPa": 4.0, "kinetic_energy_and_motion": "O 51%, Mg 29%, V 20%"}, {"frequency_cm-1": 375, "symmetry": "Eg", "allowed_in": "Raman", "gruneisen_parameter": 1.51, "slope_cm-1_per_GPa": 3.4, "kinetic_energy_and_motion": "Mg 57%, O 30%"}, {"frequency_cm-1": 375, "symmetry": "A2g", "allowed_in": "neither Raman nor infrared", "gruneisen_parameter": 1.94, "slope_cm-1_per_GPa": 4.3, "kinetic_energy_and_motion": "O 82%"}, {"frequency_cm-1": 390, "symmetry": "Eg", "allowed_in": "Raman", "gruneisen_parameter": 1.55, "slope_cm-1_per_GPa": 3.6, "kinetic_energy_and_motion": "Mg 62%, O 38%"}, {"frequency_cm-1": 391, "symmetry": "A1u", "allowed_in": "neither Raman nor infrared", "gruneisen_parameter": 1.26, "slope_cm-1_per_GPa": 2.9, "kinetic_energy_and_motion": "O 82%, Mg 18%"}, {"frequency_cm-1": 395, "symmetry": "Eu", "allowed_in": "infrared", "gruneisen_parameter": 1.51, "slope_cm-1_per_GPa": 3.5, "kinetic_energy_and_motion": "O 67%, Mg 32%"}, {"frequency_cm-1": 401, "symmetry": "A1g", "allowed_in": "Raman", "gruneisen_parameter": 1.37, "slope_cm-1_per_GPa": 3.3, "kinetic_energy_and_motion": "O 57%, V 31%"}, {"frequency_cm-1": 418, "symmetry": "A2g", "allowed_in": "neither Raman nor infrared", "gruneisen_parameter": 1.33, "slope_cm-1_per_GPa": 3.3, "kinetic_energy_and_motion": "O 89%"}, {"frequency_cm-1": 423, "symmetry": "A2u", "allowed_in": "infrared", "gruneisen_parameter": 1.38, "slope_cm-1_per_GPa": 3.5, "kinetic_energy_and_motion": "O 81%"}, {"frequency_cm-1": 429, "symmetry": "A1u", "allowed_in": "neither Raman nor infrared", "gruneisen_parameter": 0.99, "slope_cm-1_per_GPa": 2.5, "kinetic_energy_and_motion": "V 42%, Mg 39%, O 18%"}, {"frequency_cm-1": 437, "symmetry": "Eg", "allowed_in": "Raman", "gruneisen_parameter": 1.73, "slope_cm-1_per_GPa": 4.5, "kinetic_energy_and_motion": "O 63%, Mg 32%"}, {"frequency_cm-1": 440, "symmetry": "A2u", "allowed_in": "infrared", "gruneisen_parameter": 1.8, "slope_cm-1_per_GPa": 4.7, "kinetic_energy_and_motion": "O 89%"}, {"frequency_cm-1": 445, "symmetry": "Eu", "allowed_in": "infrared", "gruneisen_parameter": 1.46, "slope_cm-1_per_GPa": 3.8, "kinetic_energy_and_motion": "O 77%, Mg 17%"}, {"frequency_cm-1": 459, "symmetry": "Eu", "allowed_in": "infrared", "gruneisen_parameter": 1.39, "slope_cm-1_per_GPa": 3.8, "kinetic_energy_and_motion": "O 70%, Mg 20%"}, {"frequency_cm-1": 463, "symmetry": "Eg", "allowed_in": "Raman", "gruneisen_parameter": 1.42, "slope_cm-1_per_GPa": 3.9, "kinetic_energy_and_motion": "O 61%, Mg 21%, V 19%"}, {"frequency_cm-1": 476, "symmetry": "A1g", "allowed_in": "Raman", "gruneisen_parameter": 1.2, "slope_cm-1_per_GPa": 3.4, "kinetic_energy_and_motion": "O 83%"}, {"frequency_cm-1": 489, "symmetry": "A2g", "allowed_in": "neither Raman nor infrared", "gruneisen_parameter": 1.09, "slope_cm-1_per_GPa": 3.2, "kinetic_energy_and_motion": "O 92%"}, {"frequency_cm-1": 490, "symmetry": "Eu", "allowed_in": "infrared", "gruneisen_parameter": 1.25, "slope_cm-1_per_GPa": 3.6, "kinetic_energy_and_motion": "O 89%; stretches V–O"}, {"frequency_cm-1": 492, "symmetry": "Eg", "allowed_in": "Raman", "gruneisen_parameter": 1.23, "slope_cm-1_per_GPa": 3.6, "kinetic_energy_and_motion": "O 86%"}, {"frequency_cm-1": 500, "symmetry": "A1u", "allowed_in": "neither Raman nor infrared", "gruneisen_parameter": 1.25, "slope_cm-1_per_GPa": 3.7, "kinetic_energy_and_motion": "O 73%, Mg 27%"}, {"frequency_cm-1": 600, "symmetry": "Eu", "allowed_in": "infrared", "gruneisen_parameter": 1.35, "slope_cm-1_per_GPa": 4.8, "kinetic_energy_and_motion": "O 78%, V 20%; stretches V–O"}, {"frequency_cm-1": 613, "symmetry": "Eu", "allowed_in": "infrared", "gruneisen_parameter": 1.19, "slope_cm-1_per_GPa": 4.3, "kinetic_energy_and_motion": "O 70%, V 28%; stretches V–O"}, {"frequency_cm-1": 629, "symmetry": "A2u", "allowed_in": "infrared", "gruneisen_parameter": 1.0, "slope_cm-1_per_GPa": 3.7, "kinetic_energy_and_motion": "O 74%, Mg 17%; stretches V–O"}, {"frequency_cm-1": 633, "symmetry": "Eg", "allowed_in": "Raman", "gruneisen_parameter": 1.25, "slope_cm-1_per_GPa": 4.7, "kinetic_energy_and_motion": "O 89%"}, {"frequency_cm-1": 636, "symmetry": "Eu", "allowed_in": "infrared", "gruneisen_parameter": 1.36, "slope_cm-1_per_GPa": 5.1, "kinetic_energy_and_motion": "O 88%"}, {"frequency_cm-1": 644, "symmetry": "Eg", "allowed_in": "Raman", "gruneisen_parameter": 1.24, "slope_cm-1_per_GPa": 4.7, "kinetic_energy_and_motion": "O 83%; stretches V–O"}, {"frequency_cm-1": 654, "symmetry": "Eg", "allowed_in": "Raman", "gruneisen_parameter": 1.23, "slope_cm-1_per_GPa": 4.8, "kinetic_energy_and_motion": "O 76%, V 20%; stretches V–O"}, {"frequency_cm-1": 657, "symmetry": "A1g", "allowed_in": "Raman", "gruneisen_parameter": 1.01, "slope_cm-1_per_GPa": 3.9, "kinetic_energy_and_motion": "O 93%; stretches V–O"}, {"frequency_cm-1": 658, "symmetry": "A1u", "allowed_in": "neither Raman nor infrared", "gruneisen_parameter": 1.01, "slope_cm-1_per_GPa": 3.9, "kinetic_energy_and_motion": "O 93%; stretches V–O"}, {"frequency_cm-1": 698, "symmetry": "A2g", "allowed_in": "neither Raman nor infrared", "gruneisen_parameter": 1.09, "slope_cm-1_per_GPa": 4.5, "kinetic_energy_and_motion": "O 85%; stretches V–O"}, {"frequency_cm-1": 728, "symmetry": "A2u", "allowed_in": "infrared", "gruneisen_parameter": 1.0, "slope_cm-1_per_GPa": 4.3, "kinetic_energy_and_motion": "O 99%; stretches V–O"}, {"frequency_cm-1": 801, "symmetry": "A1u", "allowed_in": "neither Raman nor infrared", "gruneisen_parameter": 0.87, "slope_cm-1_per_GPa": 4.1, "kinetic_energy_and_motion": "O 86%; stretches V–O"}, {"frequency_cm-1": 808, "symmetry": "A1g", "allowed_in": "Raman", "gruneisen_parameter": 0.82, "slope_cm-1_per_GPa": 3.9, "kinetic_energy_and_motion": "O 89%; stretches V–O"}, {"frequency_cm-1": 808, "symmetry": "A2g", "allowed_in": "neither Raman nor infrared", "gruneisen_parameter": 0.83, "slope_cm-1_per_GPa": 4.0, "kinetic_energy_and_motion": "O 85%; stretches V–O"}], "bulk_modulus_GPa": 169, "percent_change_of_axes_for_1_percent_of_volume": {"a": 0.31, "c": 0.37}}, "structure": {"cell": {"a": 5.027, "c": 13.582}, "sites": [["Mg", "4d", "1/3", "2/3", 0.0201], ["Mg", "4d", "1/3", "2/3", 0.3073], ["V", "4c", 0, 0, 0.1448], ["O", "6f", 0.2824, 0, 0.25], ["O", "12g", 0.0303, 0.3304, 0.9133]], "relaxed_in": "r²SCAN", "starting_structure": "a calculated one from the Alexandria database"}, "ground_state": {"method": "r²SCAN", "program": "dft", "energy_above_hull_meV_per_atom": 70, "magnetic_order": "none"}, "notes_on_the_results": {"notes": ["A separate calculation of its harmonic spectrum, by frozen waves, found no imaginary mode at its own wavevectors."]}, "run_times": {"this_property": ["r²SCAN relaxation in a fixed cell, 5 runs (30 atoms, 144 k-points): from 10 s (2 steps) to 34 s (5 steps) on 16 vCPUs (AMD EPYC), summing to 1.7 min.", "r²SCAN DFPT Γ-point phonons with their ground state, 3 runs (30 atoms, 54 k-points): 54 to 94 s each on 16 vCPUs (Intel Xeon), summing to 3.6 min.", "Together these used 85 vCPU-minutes."]}}